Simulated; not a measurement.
{"fragment": "CH3CH(CH3)NCHCNC(CH2)CH2", "formula": "C8H12N2", "face": "Ni(111)", "about": "Part of a network of reactions for the thermal atomic layer deposition of Ni on itself. The slab was cut from the crystal at rev-vdW-DF2's lattice (a = 3.497 Å), and is 6.1 Å thick, with its lowest 50% of atoms held. It's a magnet in rev-vdW-DF2, with up to 0.7 μB on an atom, and the learned potentials that proposed its structures take no spin. In rev-vdW-DF2's tests of this slab with Cl, CO and an adatom, a finer k-mesh than the energies' moved an energy of adsorption by up to 0.01 eV (0.8%), a wider cell (where the site was the same) by 0.007 eV (0.4%), and more held layers by 0.01 eV (0.6%), where the percentages are of those energies' mean size. r²SCAN+rVV10 makes the clean slab a stronger magnet than rev-vdW-DF2 does (0.81 μB an atom against 0.65), and can stand apart on it: counted from CH₄ and H₂, it puts a C atom 0.48 eV higher, against at most 0.13 on the pure metals without spin.", "method": "Plane-wave PAW DFT. rev-vdW-DF2 made the structures and vibrations, from starts that learned potentials proposed, and r²SCAN+rVV10, optB88-vdW and RPBE are single points on those structures. optB88-vdW is close kin to rev-vdW-DF2, so their agreement shows little, and RPBE has no dispersion, so it binds large fragments too weakly. A star marks what is adsorbed. Each fragment is alone in its cell on a clean face, where a film that grows is crowded and rough. Energies are electronic, with no zero-point energy unless they say so. The slab is Ni100, with its lowest 50 atoms held, in a cell of 1.32 nm² by 22.5 Å, with a dipole correction. Its k-mesh is 2×2 shifted for structures and 2×2 shifted for energies, which are extrapolated from a Gaussian smearing of 0.2 eV. Each energy had a search for lower electronic states. rev-vdW-DF2's also tested for a magnet, and the other methods have spin only where it found one. Free molecules and solids were relaxed in rev-vdW-DF2 too, in cells and meshes of their own, and each method has one cutoff for them and the slab. Atoms count as bonded within 1.22 times the sum of their covalent radii plus 0.1 Å, and hollows of different stacking aren't told apart. Wavenumbers are with the slab held still, so by the reduced mass the stretch of a bond to one of its atoms is too low, by up to about half where that atom is much the lighter.", "search": "The learned potential PET-MAD relaxed 112 starts, which were made by docking it at random sites. It then tried 96 changes to the lowest. Another learned potential relaxed 144 more starts. DFT relaxed 4 of the proposed structures.", "known_errors": ["Against 9 binding energies of H, O and small molecules on Ru, Rh and Ir, derived from measurements, the mean absolute error was 0.33 eV (29% of the mean size) in rev-vdW-DF2, 0.49 (43%) in r²SCAN+rVV10, 0.33 (29%) in optB88-vdW and 0.29 (25%) in RPBE. In rev-vdW-DF2, all of them were too strong. RPBE's error is mostly that of NH₃ and two alkanes, which it binds too weakly or not at all. In rev-vdW-DF2, 7 differences between them of over 0.2 eV (0.61 on average) were 25% off, and 100% had the right sign. So rev-vdW-DF2 missed our pass mark (0.2 eV and 25%, with differences under 50% off and 85% right in sign). Trends between faces are barely tested. No measured case had a halogen, a precursor or a large ligand, or was on Mo or a compound.", "A random 75 early fragments were searched again, about three times as hard and from another seed. In rev-vdW-DF2 that found a state over 0.1 eV lower (3% of a mean formation energy) in 6 of them, by at most 0.8 eV. The larger ones among them had had about 50 to 65 starts on PET-MAD, where later ones have 112."], "first_starts_that_became_something_else_on_PET-MAD": {"cyclo[C(NCCHNCH(CH3)2)CH2CH2]*": 2, "CH3CH(CH3)NCCNC(CH2)CH2* + H*": 2, "cyclo[C(CH2)CH2N(CH(CH3)2)CHCN]*": 2, "CH3CH(CH3)NCHCNC(CH)CH2* + H*": 1}, "formation_energy_eV": {"reaction": "8 CH4(g) + 2 NH3(g) → CH3CH(CH3)NCHCNC(CH2)CH2* + 13 H2(g)", "rev-vdW-DF2": 7.32, "r²SCAN+rVV10": 8.19, "optB88-vdW": 7.28, "RPBE": 11.24, "range": "3.96 eV, 47% of their mean size (0.91 eV without RPBE)", "signs": "agree"}, "in_rev-vdW-DF2": {"bonded": "C to 1 Ni (×4); N to 1 Ni; C to 3 Ni; N to 2 Ni", "bonds_to_the_slab_Å": {"C1–Ni(s)": [1.99], "C4–Ni(s)": [2.27], "C5–Ni(s)": [2.0], "N8–Ni(s)": [1.97], "C9–Ni(s)": [1.89, 2.06, 2.32], "C10–Ni(s)": [2.04], "N12–Ni(s)": [1.93, 2.01]}, "own_bonds_Å": {"C1–C4": 1.46, "C4–C5": 1.44, "C4–N8": 1.39, "N8–C9": 1.39, "C9–C10": 1.45, "C10–N12": 1.4, "N12–C13": 1.5, "C13–C15": 1.53, "C13–C19": 1.53}, "bader_charge_e": -0.94, "bader_charges_e": {"C1": -0.13, "C4": 0.35, "C5": -0.14, "N8": -1.04, "C9": 0.15, "C10": 0.28, "N12": -0.99, "C13": 0.31, "C15": 0.01, "C19": 0.02}, "work_function_eV": {"clean": 5.34, "with_it": 4.45}, "d_band_centre_of_the_bonded_atoms_when_clean_eV": -1.46, "moment_of_the_cell_μB": {"clean": 64.57, "with_it": 61.54}, "largest_move_of_a_slab_atom_Å": 0.16, "wavenumbers_cm-1": "71 76 85 94 145 189 202 219 237 248 314 326 355 358 389 407 430 444 475 519 553 583 603 661 710 795 832 840 879 900 907 922 925 968 981 1031 1097 1102 1130 1151 1178 1258 1279 1282 1312 1328 1343 1362 1403 1413 1425 1427 1442 1449 2846 2932 2936 2979 2997 3003 3005 3006 3012 3015 3056 3081", "poses_and_their_eV_above_it_on_the_structures_mesh": [["C to 1 Ni (×4); N to 1 Ni; C to 3 Ni; N to 2 Ni", 0.0], ["C to 1 Ni (×4); N to 1 Ni; C to 3 Ni; N to 2 Ni", 0.09], ["C to 1 Ni (×4); N to 1 Ni (×2); C to 3 Ni", 0.09], ["C to 1 Ni (×3); N to 1 Ni (×2); C to 3 Ni", 0.11]], "structure_Å": "C1 0.00 0.00 2.09; H2 -0.03 0.99 2.55; H3 -0.77 -0.68 2.46; C4 1.33 -0.60 2.00; C5 2.52 0.22 2.08; H6 2.39 1.21 2.51; H7 3.44 -0.28 2.38; N8 1.37 -1.98 1.92; C9 2.49 -2.67 1.46; C10 2.67 -4.03 1.93; H11 2.03 -4.39 2.74; N12 3.82 -4.77 1.61; C13 4.54 -5.42 2.75; H14 5.36 -5.99 2.28; C15 3.67 -6.40 3.53; H16 2.85 -5.90 4.07; H17 3.23 -7.15 2.85; H18 4.29 -6.92 4.27; C19 5.15 -4.33 3.64; H20 5.76 -4.80 4.42; H21 5.79 -3.67 3.04; H22 4.37 -3.73 4.12; Ni(s) -0.35 0.28 0.15; Ni(s) 2.19 0.29 0.10; Ni(s) 0.83 -1.91 0.03; Ni(s) 2.02 -4.03 -0.01; Ni(s) 3.46 -1.91 0.03; Ni(s) 3.37 -6.08 0.15; Ni(s) 4.71 -4.03 0.07"}, "doubts": ["Some of these results are doubtful; see the notes after them."], "notes_on_the_results": {"doubts": ["It changes the cell's moment by -3.0 μB in rev-vdW-DF2, but by -0.7 in r²SCAN+rVV10, so their magnetic states may differ."]}, "run_times": ["a search for a fragment's poses with the learned potential PET-MAD (122 atoms): 2,271 s on 16 vCPUs (Intel Xeon).", "relaxations with a learned potential, and not DFT (122 atoms): 28 s on one shared H100.", "rev-vdW-DF2 relaxation of a slab, 5 runs (100 to 122 atoms): 535 to 1,492 s each on 16 vCPUs (AMD EPYC, Intel Xeon).", "rev-vdW-DF2 single point on a slab, with a search for lower electronic states, 3 runs (100 to 122 atoms): 277 to 334 s each on 16 vCPUs (AMD EPYC, Intel Xeon).", "r²SCAN+rVV10 single point on a slab, with a search for lower electronic states, 2 runs (100 to 122 atoms): 543 to 656 s each on 16 vCPUs (AMD EPYC, Intel Xeon).", "optB88-vdW single point on a slab, with a search for lower electronic states, 2 runs (100 to 122 atoms): 272 to 400 s each on 16 vCPUs (AMD EPYC).", "RPBE single point on a slab, with a search for lower electronic states, 2 runs (100 to 122 atoms): 229 to 366 s each on 16 vCPUs (AMD EPYC, Intel Xeon).", "rev-vdW-DF2 force constants of an adsorbate by finite differences in the DFT code, 4 runs (122 atoms): 1,835 to 2,928 s each on 16 vCPUs (AMD EPYC, Intel Xeon)."]}